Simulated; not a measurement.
{"formula": "Sn2VF8", "space_group": "C2/m", "property": "a calculation that gave no result", "of": {"calculation": "magnetocrystalline anisotropy", "settings": {"functional": "r2SCAN", "self-consistent": false}}, "method": {"name": "magnetocrystalline anisotropy, for the crystal as relaxed in r²SCAN+U+rVV10 (U = 1 eV on V)", "program": "dft"}, "notes": ["The remaining notes are on the crystal's structure and ground state.", "In our tests on five chlorides and bromides, the gap in r²SCAN with a U was up to 1.5 eV too narrow. We have tested no fluoride, whose gap may be several eV too narrow.", "r²SCAN+U+rVV10 can choose the wrong magnetic order, or give one to a crystal that really has none.", "A U can give moments to a compound with one d electron that really has none, as it does the metal SrVO₃, and VO₂, whose ions really pair."], "caution": "The crystal's structure or ground state is in some doubt; see the notes after the results.", "structure": {"cell": {"a": 10.962, "b": 7.099, "c": 4.525, "beta": 110.1}, "sites": [["Sn", "4i", 0.3556, 0, 0.6488], ["V", "2a", 0, 0, 0], ["F", "4i", 0.1384, 0, 0.8814], ["F", "4i", 0.432, 0, 0.1844], ["F", "8j", 0.0824, 0.1904, 0.2946]], "relaxed_in": "r²SCAN+U+rVV10 (U = 1 eV on V)", "starting_structure": "a calculated one from the Alexandria database"}, "ground_state": {"method": "r²SCAN+U+rVV10", "program": "dft", "energy_above_hull_meV_per_atom": 101, "magnetic_order": "ferromagnetic", "kind_of_order_is_decided_in_this_method": false}, "notes_on_the_results": {"notes": ["The anisotropy is not settled, since second variation couldn't be solved, and self-consistent runs alone aren't made for an order of so low a symmetry. The finest k-mesh has 60 points, with a smearing of 0.05 eV.", "The remaining notes are on the crystal's structure and ground state.", "The crystal's relaxation moved far from the starting structure.", "The magnetic order is undecided, since the lowest states are too close to rank with confidence.", "The gap depends on the order: in r²SCAN+U+rVV10 and on the same k-points, another state, with opposed spins and no net moment, has a gap that is 0.09 eV wider."]}, "run_times": {"this_calculation": ["r²SCAN single point with force-theorem magnetic anisotropy, stopped by an error (11 atoms, 60 k-points, spin-polarised): 16 s on 16 vCPUs (AMD EPYC).", "r²SCAN single point (11 atoms, 60 k-points, spin-polarised): 17 s on 4 vCPUs (AMD EPYC).", "pymatgen, Ewald sums of magnetic dipoles: 1 s on 4 vCPUs (AMD EPYC).", "Together these used 5.5 vCPU-minutes."]}}